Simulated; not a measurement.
{"formula": "PbTaS2", "space_group": "P6_3/mmc", "property": "surface energy and work function", "of": {"face": "(1 0 -1 0)", "termination": "half a plane of Pb2S4, with Ta at 0.97 Å beneath it as cut"}, "method": {"name": "r²SCAN on a slab", "program": "dft", "known_error": "In our r²SCAN tests, work functions were 0.2 eV too low on average and up to 0.7 (37 faces of 16 crystals), and five elements' mean surface energies within 21% of measurement; compounds' are untested."}, "notes": ["The surface stress is rough: in our test on one face of a metal, it went from 0.8 to 1.9 N/m with the mesh and the thickness.", "The cut leaves half of one plane on each side, and a face that ends in a whole plane can have very different values.", "The cut breaks 10.0 Ta–S (2.48 Å), 6.6 Pb–Pb (3.36 Å) and 6.6 Ta–Ta (3.36 Å) bonds per nm², for the two new faces together.", "The slab is bare and stoichiometric. A learned potential (PET-OMat) chose its cut and starting positions, from which r²SCAN relaxed it, with its middle held. A reconstruction may have been missed, and no other thickness was tried.", "The values leave out spin–orbit coupling."], "caution": "Some of these results are doubtful; see the notes after them.", "values": {"surface_energy_J_per_m2": 1.04, "work_function_eV": 4.51, "tensile_surface_stress_averaged_over_directions_N_per_m": -0.4, "outer_atoms_move_out_from_slab_middle_A": {"Pb": 0.23, "S": {"least": 0.19, "greatest": 0.4}}}, "structure": {"cell": {"a": 3.362, "c": 17.92}, "sites": [["Pb", "2a", 0, 0, 0], ["Ta", "2c", "1/3", "2/3", 0.25], ["S", "4e", 0, 0, 0.1642]], "relaxed_in": "r²SCAN", "starting_structure": "a calculated one from the Materials Project", "slab": {"atoms": 32, "thickness_A": 11.6, "surface_cell": {"a": 3.36, "b": 17.92, "gamma": 90.0}}}, "ground_state": {"method": "r²SCAN", "program": "dft", "energy_above_hull_meV_per_atom": 0, "magnetic_order": "none"}, "notes_on_the_results": {"notes": ["Relaxing moves S atoms by up to 1.6 Å, so the values are of a face that has rearranged, and may no longer end as it was cut.", "Another cut of this face gives 0.99 J/m²."]}, "run_times": {"this_property": ["The learned potential PET-OMat, first guess at the structure, which DFT may not use (8 atoms): 8 s on 4 vCPUs (Intel Xeon).", "The learned potential PET-OMat, screening and relaxations of candidate slabs, 3 runs (at most 112 atoms): from 2.4 min (1 face) to 5.8 min (14 faces) on 16 vCPUs (AMD EPYC), summing to 11 min.", "r²SCAN relaxation in a fixed cell (8 atoms, 121 k-points, cell with vacuum, 4 steps): 14 s on 4 vCPUs (Intel Xeon 6975P-C).", "r²SCAN single point, 2 runs (8 atoms): 18 s (1,156 k-points) and 22 s (289 k-points, cell with vacuum) on 4 vCPUs (Intel Xeon 6975P-C).", "r²SCAN relaxation in a fixed cell, 5 runs (cell with vacuum): from 27 s (32 atoms, 33 k-points, 6 steps) to 3.7 min (64 atoms, 12 k-points, 6 steps) on 16 vCPUs, summing to 6.5 min.", "r²SCAN single point, 7 runs: from 29 s (32 atoms, 68 k-points, cell with vacuum) to 6.5 min (64 atoms, 27 k-points, cell with vacuum) on 16 vCPUs, summing to 14 min.", "r²SCAN single point, 2 runs (8 atoms): 2.1 min (1,564 k-points) and 2.2 min (1,173 k-points) on 4 vCPUs (Intel Xeon).", "Together these used 8.8 vCPU-hours.", "These runs were for 6 cuts of its faces together."]}}